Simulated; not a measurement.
{"material": "amorphous Hf₄₃Si₂₆Al₂₅Zr₆ oxide", "family": "amorphous high-κ oxides", "design": {"base": "Hf", "second": "Zr", "second_percent": 6, "third": "Al", "third_percent": 25, "fourth": "Si", "fourth_percent": 26, "nitrogen": 0}, "nominal_atomic_percent": {"Al": 8.7, "Hf": 14.96, "O": 65.22, "Si": 9.04, "Zr": 2.09}, "method": "One cell of this glass, which learned potentials quenched from the melt and DFT then relaxed. One cell's values scatter about the glass's. Springs kept the hot anions from pairing. So fast a quench leaves more disorder than a real glass has, and the composition may really crystallise or unmix. VASP then calculated the cells in r²SCAN+rVV10 at one k-point, without spin. A cell counts as relaxed if no force is over 0.15 eV/Å. A learned potential proposes how the ions follow a strain or a field, and directions in which it slides are pinned. That can leave one cell's modulus a fifth too high. The moduli are Voigt's averages, an upper bound. Neighbours are counted within 1.32 times the cation's usual distance to its three nearest anions, and their means are over the cations. The mean bond length averages each kind of bond's median. The formation energy is from the elements' crystals and molecules, whose runs had their own cutoff and k-meshes, with no correction. The electrons' responses are plain r²SCAN's. The spectrum is of independent electrons on a finer mesh, with the empty bands raised by HSE06's shift. Tauc's line is fitted where α is 30,000 to 200,000 per cm, and no gap is given where it ends well below the cells' lowest transitions. The index is at 633 nm, from ε∞ in a finite field, with that spectrum's dispersion.", "check_against_measurements": {"summary": "Against measurements on dense films and bulk glasses of oxides and oxynitrides, this method's mean error, and its root-mean-square error in a change, were: density 1% low and 5% (45 cases); Young's modulus 18% low and 21% (29 cases); index 1% high and 3% (34 cases); dielectric constant κ 3% low and 37% (76 cases); Tauc gap 13% low and 23% (31 cases, and 1 with no value). Over amorphous materials of all sorts, they were 1% high and 2% for 50 bond lengths, and 1% high and 13% for 53 coordination numbers. No formation energy or thermal conductivity was compared.", "properties": {"density": {"bar": "met", "least_change_taken_as_resolved": "12%"}, "Young's modulus": {"bar": "missed, with an error in a change of 21% (23% among films), against a bar of 11% and 64% for predicting no change", "least_change_taken_as_resolved": "26%"}, "refractive index": {"bar": "missed, with an error in a change of 4.1% among films, against a bar of 3.5% and 19% for predicting no change", "least_change_taken_as_resolved": "7%"}, "dielectric constant κ": {"bar": "missed, with an error in a change of 37% (45% among films), against a bar of 15% and 90% for predicting no change", "least_change_taken_as_resolved": "57%"}, "Tauc gap": {"bar": "missed, with an error in a change of 23%, against a bar of 9% and 39% for predicting no change", "least_change_taken_as_resolved": "26%"}, "mean bond length": {"bar": "missed, with an error in a change of 2.7% among films, against a bar of 2% and 22% for predicting no change", "least_change_taken_as_resolved": "4%"}, "mean coordination number": {"bar": "missed, with an error in a change of 13% (15% among films), against a bar of 10% and 69% for predicting no change", "least_change_taken_as_resolved": "17%"}}}, "atoms_in_the_cell": {"Al": 8, "Hf": 15, "O": 64, "Si": 9, "Zr": 2}, "density_g_per_cm3": 6.132, "youngs_modulus_gpa": 136.01, "mean_coordination": 5.353, "mean_bond_length_angstrom": 1.948, "formation_energy_ev_per_atom": -3.39, "static_dielectric_constant": 12.591, "refractive_index": 1.867, "tauc_gap_ev": 5.867, "bulk_modulus_gpa": 108.089, "shear_modulus_gpa": 52.706, "electronic_dielectric_constant": 3.409, "hse06_gap_between_levels_at_gamma_ev": 5.525, "failures": [], "structure_from_the_learned_potential": {"cubic_cell_side_angstrom": 10.576, "positions_angstrom": {"Al": [[7.001, 6.859, 3.238], [8.348, 6.227, 0.174], [3.657, 0.237, 1.743], [8.037, 3.914, 2.299], [1.668, 2.055, 7.293], [5.785, 4.76, 1.039], [8.968, 9.167, 0.876], [6.194, 9.083, 10.278]], "Hf": [[9.16, 8.993, 4.195], [8.066, 3.475, 9.684], [3.388, 4.393, 8.919], [10.251, 1.135, 5.598], [5.848, 6.565, 8.539], [10.356, 6.424, 2.731], [7.028, 1.833, 4.908], [1.194, 9.909, 9.436], [1.937, 5.309, 5.727], [3.734, 1.319, 9.694], [8.901, 8.217, 8.194], [2.094, 2.349, 3.837], [6.633, 1.183, 1.481], [0.726, 3.685, 0.38], [5.168, 4.688, 4.55]], "O": [[1.468, 5.113, 9.525], [2.432, 2.831, 9.969], [2.282, 0.766, 8.399], [8.865, 2.685, 5.296], [3.632, 6.423, 8.807], [0.574, 3.804, 5.134], [9.089, 4.451, 0.739], [1.758, 1.482, 5.624], [3.053, 6.852, 1.048], [7.202, 5.642, 1.927], [10.558, 1.786, 0.775], [7.149, 8.756, 3.334], [4.714, 1.455, 0.902], [3.199, 3.946, 4.426], [0.335, 8.841, 7.762], [4.721, 9.232, 4.514], [2.666, 9.496, 6.676], [8.465, 2.048, 2.263], [5.289, 7.25, 2.887], [7.348, 3.628, 7.88], [9.996, 3.848, 9.039], [5.296, 8.027, 7.337], [7.914, 9.923, 8.067], [6.536, 1.4, 7.101], [6.205, 0.974, 3.355], [4.744, 2.597, 8.514], [8.464, 0.246, 4.959], [10.541, 1.569, 7.457], [1.53, 5.884, 3.739], [2.264, 8.367, 9.652], [7.544, 1.53, 9.64], [6.913, 3.614, 3.791], [6.779, 3.241, 0.989], [3.054, 0.85, 3.183], [9.599, 6.423, 9.289], [1.983, 3.389, 2.011], [0.228, 9.722, 5.394], [4.965, 7.859, 10.173], [5.598, 10.48, 9.249], [3.899, 6.074, 5.519], [9.502, 10.241, 2.193], [6.946, 5.291, 10.01], [4.788, 4.708, 2.579], [5.169, 4.797, 7.699], [8.834, 8.024, 6.053], [1.769, 7.44, 5.795], [2.589, 0.041, 0.333], [8.943, 5.191, 5.855], [9.445, 4.487, 3.328], [0.147, 8.239, 3.26], [9.915, 9.38, 10.007], [4.346, 4.668, 0.076], [0.832, 5.482, 1.323], [2.397, 3.691, 7.215], [5.53, 3.107, 5.816], [0.172, 1.564, 3.486], [7.579, 6.627, 7.418], [7.351, 9.942, 0.732], [7.426, 7.828, 9.731], [8.665, 6.896, 3.974], [4.98, 9.648, 1.833], [9.074, 7.432, 1.281], [0.542, 5.712, 7.188], [6.608, 6.228, 4.977]], "Si": [[5.845, 3.224, 7.438], [6.932, 0.557, 8.445], [9.58, 4.088, 4.903], [8.051, 6.536, 5.791], [3.392, 7.352, 10.153], [0.098, 5.323, 8.654], [1.224, 8.852, 6.369], [9.89, 1.253, 2.142], [5.478, 8.834, 3.161]], "Zr": [[2.789, 5.275, 2.259], [3.947, 8.118, 5.958]]}}, "structure_relaxed_by_dft": {"cubic_cell_side_angstrom": 10.563, "positions_angstrom": {"Al": [[6.997, 6.845, 3.242], [8.336, 6.229, 0.166], [3.644, 0.213, 1.738], [8.027, 3.912, 2.295], [1.67, 2.048, 7.291], [5.778, 4.762, 1.037], [8.954, 9.157, 0.878], [6.164, 9.066, 10.303]], "Hf": [[9.154, 8.985, 4.186], [8.059, 3.477, 9.672], [3.385, 4.392, 8.901], [10.235, 1.133, 5.594], [5.839, 6.563, 8.537], [10.341, 6.417, 2.717], [7.012, 1.822, 4.891], [1.177, 9.916, 9.43], [1.943, 5.309, 5.715], [3.73, 1.314, 9.687], [8.897, 8.213, 8.194], [2.103, 2.334, 3.832], [6.623, 1.197, 1.455], [0.74, 3.678, 0.38], [5.164, 4.684, 4.548]], "O": [[1.471, 5.115, 9.513], [2.429, 2.832, 9.959], [2.282, 0.762, 8.391], [8.848, 2.679, 5.293], [3.614, 6.42, 8.774], [0.582, 3.793, 5.127], [9.081, 4.453, 0.744], [1.746, 1.483, 5.623], [3.047, 6.851, 1.052], [7.194, 5.642, 1.923], [10.546, 1.778, 0.768], [7.147, 8.732, 3.294], [4.689, 1.448, 0.914], [3.204, 3.944, 4.415], [0.334, 8.836, 7.75], [4.743, 9.258, 4.502], [2.668, 9.508, 6.644], [8.449, 2.046, 2.259], [5.27, 7.227, 2.922], [7.348, 3.616, 7.869], [9.987, 3.85, 9.026], [5.305, 8.022, 7.319], [7.899, 9.909, 8.061], [6.519, 1.396, 7.098], [6.189, 0.966, 3.33], [4.738, 2.591, 8.51], [8.444, 0.249, 4.935], [10.53, 1.547, 7.465], [1.515, 5.876, 3.74], [2.236, 8.354, 9.631], [7.509, 1.53, 9.648], [6.906, 3.606, 3.783], [6.767, 3.246, 0.982], [3.04, 0.813, 3.183], [9.588, 6.423, 9.282], [1.988, 3.38, 2.019], [0.221, 9.712, 5.382], [4.949, 7.834, 10.151], [5.579, 10.457, 9.252], [3.901, 6.066, 5.516], [9.501, 10.221, 2.197], [6.939, 5.284, 9.993], [4.788, 4.697, 2.569], [5.167, 4.789, 7.687], [8.828, 8.022, 6.054], [1.775, 7.432, 5.792], [2.571, 0.032, 0.336], [8.947, 5.189, 5.855], [9.432, 4.482, 3.325], [0.163, 8.227, 3.258], [9.888, 9.371, 9.988], [4.353, 4.681, 0.062], [0.848, 5.468, 1.319], [2.398, 3.679, 7.206], [5.524, 3.103, 5.805], [0.173, 1.574, 3.484], [7.576, 6.62, 7.423], [7.346, 9.936, 0.733], [7.405, 7.811, 9.742], [8.663, 6.894, 3.978], [4.973, 9.601, 1.79], [9.066, 7.425, 1.279], [0.545, 5.712, 7.173], [6.608, 6.219, 4.981]], "Si": [[5.839, 3.214, 7.429], [6.912, 0.55, 8.446], [9.572, 4.077, 4.902], [8.05, 6.533, 5.797], [3.366, 7.341, 10.131], [0.101, 5.325, 8.639], [1.225, 8.847, 6.356], [9.876, 1.249, 2.142], [5.476, 8.823, 3.146]], "Zr": [[2.794, 5.274, 2.272], [3.957, 8.126, 5.939]]}}, "run_times": ["melt and quench on the learned potential PET-MAD-S 1.6 (with VASP's single points, to correct its pressure), 6 runs (98 to 103 atoms): 3,108 to 5,863 s each on 4 vCPUs (AMD EPYC, Intel Xeon).", "r²SCAN+rVV10 relaxation in VASP, 6 runs (98 to 103 atoms): 214 to 375 s each on 16 vCPUs (AMD EPYC, Intel Xeon).", "r²SCAN response to a field in VASP, 4 runs (98 to 103 atoms): 793 to 1,730 s each on 16 vCPUs (AMD EPYC, Intel Xeon).", "r²SCAN+rVV10 force constants in VASP, 4 runs (98 to 103 atoms): 403 to 658 s each on 16 vCPUs (AMD EPYC, Intel Xeon).", "r²SCAN+rVV10 elastic constants in VASP, 6 runs (98 to 103 atoms): 822 to 1,163 s each on 16 vCPUs (AMD EPYC, Intel Xeon).", "HSE06 levels in VASP, 4 runs (98 to 103 atoms): 103 to 247 s each on 16 vCPUs (Intel Xeon).", "r²SCAN optical spectrum in VASP, 4 runs (98 to 103 atoms): 477 to 585 s each on 16 vCPUs (Intel Xeon)."]}